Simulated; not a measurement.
{"formula": "Zr3PtAl3Ge2", "space_group": "P-62m", "property": "plasma frequency and Fermi velocity", "method": {"name": "r²SCAN", "program": "The DFT code and BoltzTraP2 26.3.1", "known_error": "In our tests on 28 metals, its plasma frequencies missed the measured ones by 13% in the median and were mostly too high, most of all in the magnets Fe and FeSn, at 1.7 and 2.6 times the measured."}, "notes": ["BoltzTraP2 interpolated the bands from 126 irreducible k-points. The sums over the Fermi surface are at 300 K, without spin–orbit coupling. The plasma frequency is Drude's, unscreened. All electrons are taken to have one mean free path λ, which isn't calculated. Correlations that make electrons heavier are left out."], "structure": {"cell": {"a": 6.843, "c": 3.902}, "sites": [["Zr", "3f", 0.4053, 0, 0], ["Pt", "1a", 0, 0, 0], ["Al", "3g", 0.7565, 0, 0.5], ["Ge", "2d", "1/3", "2/3", 0.5]], "relaxed_in": "r²SCAN", "starting_structure": "a calculated one from the Alexandria database"}, "values": {"plasma_frequency_eV": 2.84, "rms_fermi_velocity_1e5_m_per_s": 3.04, "resistivity_times_mean_free_path_1e-16_ohm_m2": 21.9, "lowest_plasma_frequency_eV": 1.97, "highest_plasma_frequency_eV": 3.19, "resistivity_times_mean_free_path_along_best_axis_1e-16_ohm_m2": 18.0, "resistivity_times_mean_free_path_along_worst_axis_1e-16_ohm_m2": 38.1}, "ground_state": {"method": "r²SCAN", "program": "dft", "energy_above_hull_meV_per_atom": 82, "magnetic_order": "none"}, "notes_on_the_results": {"notes": ["The plasma frequency is 3.19 eV in the ab plane and 1.97 along c, with a root mean square of 2.84. On their own k-mesh, these sums have 0.59 states per eV and atom at the Fermi level.", "The resistivity times λ is 18.0 × 10⁻¹⁶ Ω m² in the ab plane and 38.1 along c, with a harmonic mean of 21.9."]}, "run_times": {"this_property": ["r²SCAN single point with band energies, 2 runs (9 atoms, 360 k-points): 17 s (bands at 56 k-points) and 20 s (bands at 126 k-points) on 4 vCPUs (AMD EPYC).", "r²SCAN single point with band energies (9 atoms, 360 k-points, bands at 320 k-points): 14 s on 16 vCPUs (AMD EPYC).", "BoltzTraP2, band interpolation and Boltzmann transport, 2 runs (9 atoms, 4 bands): 4 s (126 irreducible k-points) and 5 s (56 irreducible k-points) on 4 vCPUs (AMD EPYC).", "Together these used 6.8 vCPU-minutes."]}}